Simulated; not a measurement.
{"series": "Dopants on 12.5% of the Zn sites of Zn₂SnO₄ (3.1×10²¹ cm⁻³)", "what_changes": "the dopant", "about": "These values are gathered from the members' own records, and the series may have further members that aren't given here. A pair of members is compared in the methods that have both. The methods disagree on it if two put it in opposite orders, each by more than any stated margin, and it's otherwise too close to tell if one is within that margin. Signs are counted likewise. A percentage is null where the mean size is within the margin. Agreement between methods doesn't show that they're right.", "quantities": [{"quantity": "free electrons for each dopant, with holes negative", "methods_and_checks": ["Plane-wave PAW calculations in VASP 6.6.1 (our patched build) of ordered supercells with the undoped lattice, on r²SCAN's structures (with rVV10 in a layered host), with no spin–orbit coupling. Our own script unfolds their bands onto the host's."], "members": [{"member": "Al", "note": "It takes the site Zn 4a, beside 6 O. In HSE06, r²SCAN, TASK and LAK a band edge isn't well defined.", "HSE06": 1.0, "r²SCAN": 1.0, "LAK": 1.0}, {"member": "Si", "note": "It takes the site Zn 4c, beside 4 O. It lowers its site's symmetry to the point group 1. Here the host is distorted throughout the cell, which changes its bands too. In HSE06, r²SCAN, TASK and LAK a band edge isn't well defined.", "HSE06": 0.0, "r²SCAN": 0.0, "LAK": 0.0}, {"member": "Ti", "note": "It takes the site Zn 4a, beside 6 O. In HSE06, r²SCAN, TASK and LAK it has a moment. In TASK and LAK its own states pin the Fermi level, so its carriers are a rough estimate, which is very sensitive to its bonds and the k-mesh. In HSE06, r²SCAN, TASK and LAK its effect on the Fermi level is uncertain. In HSE06, r²SCAN, TASK and LAK a band edge isn't well defined. In r²SCAN it mixes so much with the band that its mass is rough.", "HSE06": 1.0, "r²SCAN": 1.0, "LAK": 0.85}, {"member": "Ga", "note": "It takes the site Zn 4a, beside 6 O. Another site or form lies close, and the other methods might prefer it. In HSE06, r²SCAN, TASK and LAK a band edge isn't well defined.", "HSE06": 1.0, "r²SCAN": 1.0, "LAK": 1.0}, {"member": "Ge", "note": "It takes the site Zn 4c, beside 4 O. Another site or form lies close, and the other methods might prefer it. In HSE06, r²SCAN, TASK and LAK a band edge isn't well defined.", "HSE06": 0.0, "r²SCAN": 0.0, "LAK": 0.0}, {"member": "Zr", "note": "It takes the site Zn 4c, beside 4 O. It lowers its site's symmetry to the point group 1. Here the host is distorted throughout the cell, which changes its bands too. Another site or form lies close, and the other methods might prefer it. In HSE06, r²SCAN, TASK and LAK a band edge isn't well defined.", "HSE06": 0.0, "r²SCAN": 0.0, "LAK": 0.0}, {"member": "Mo", "note": "It takes the site Zn 4a, beside 6 O. In HSE06, r²SCAN, TASK and LAK it has a moment. In HSE06, r²SCAN, TASK and LAK its effect on the Fermi level is uncertain. In HSE06, r²SCAN, TASK and LAK a band edge isn't well defined.", "HSE06": 1.0, "r²SCAN": 1.0, "LAK": 1.0}, {"member": "In", "note": "It takes the site Zn 4c, beside 4 O. Another site or form lies close, and the other methods might prefer it. In HSE06, r²SCAN, TASK and LAK its effect on the Fermi level is uncertain.", "HSE06": 1.0, "r²SCAN": 1.0, "LAK": 1.0}, {"member": "Sb", "note": "It takes the site Zn 4c, beside 4 O. In HSE06, r²SCAN and LAK its carriers are neither clearly free nor clearly bound. In TASK its effect on the Fermi level is uncertain. In HSE06, r²SCAN and LAK a band edge isn't well defined. In TASK it mixes so much with the band that its mass is rough."}, {"member": "Ce", "note": "It takes the site Zn 4c, beside 4 O. In HSE06, r²SCAN, TASK and LAK it has a moment. In LAK it mixes so much with the band that its mass is rough.", "HSE06": 1.0, "r²SCAN": 1.0, "LAK": 1.0}, {"member": "Hf", "note": "It takes the site Zn 4a, beside 6 O. It lowers its site's symmetry to the point group 1. Another site or form lies close, and the other methods might prefer it. In HSE06, r²SCAN, TASK and LAK a band edge isn't well defined.", "HSE06": 0.0, "r²SCAN": 0.0, "LAK": 0.0}, {"member": "Ta", "note": "It takes the site Zn 4a, beside 6 O. It lowers its site's symmetry to the point group 1. In HSE06, r²SCAN, TASK and LAK it has a moment. In r²SCAN, TASK and LAK its carriers are neither clearly free nor clearly bound. In HSE06, r²SCAN, TASK and LAK a band edge isn't well defined.", "HSE06": 0.0}, {"member": "W", "note": "It takes the site Zn 4a, beside 6 O. In HSE06, r²SCAN, TASK and LAK it has a moment. In HSE06, r²SCAN, TASK and LAK its effect on the Fermi level is uncertain. In HSE06, r²SCAN, TASK and LAK a band edge isn't well defined.", "HSE06": 1.0, "r²SCAN": 1.0, "LAK": 1.0}]}, {"quantity": "the gap between the cell's own filled and empty bands, at the undoped lattice, in eV", "methods_and_checks": ["Plane-wave PAW calculations in VASP 6.6.1 (our patched build) of ordered supercells with the undoped lattice, on r²SCAN's structures (with rVV10 in a layered host), with no spin–orbit coupling. Our own script unfolds their bands onto the host's. It's over the k-points that were run, and counts the dopant's own bands. It's negative where they overlap, and isn't given where the carriers are clearly free or a band is partly filled."], "members": [{"member": "Al", "note": "It takes the site Zn 4a, beside 6 O. In HSE06, r²SCAN, TASK and LAK a band edge isn't well defined."}, {"member": "Si", "note": "It takes the site Zn 4c, beside 4 O. It lowers its site's symmetry to the point group 1. Here the host is distorted throughout the cell, which changes its bands too. In HSE06, r²SCAN, TASK and LAK a band edge isn't well defined.", "HSE06": 1.258, "r²SCAN": 0.63, "TASK": 1.037, "LAK": 0.751}, {"member": "Ti", "note": "It takes the site Zn 4a, beside 6 O. In HSE06, r²SCAN, TASK and LAK it has a moment. In TASK and LAK its own states pin the Fermi level, so its carriers are a rough estimate, which is very sensitive to its bonds and the k-mesh. In HSE06, r²SCAN, TASK and LAK its effect on the Fermi level is uncertain. In HSE06, r²SCAN, TASK and LAK a band edge isn't well defined. In r²SCAN it mixes so much with the band that its mass is rough."}, {"member": "Ga", "note": "It takes the site Zn 4a, beside 6 O. Another site or form lies close, and the other methods might prefer it. In HSE06, r²SCAN, TASK and LAK a band edge isn't well defined."}, {"member": "Ge", "note": "It takes the site Zn 4c, beside 4 O. Another site or form lies close, and the other methods might prefer it. In HSE06, r²SCAN, TASK and LAK a band edge isn't well defined.", "HSE06": 1.481, "r²SCAN": 0.685, "TASK": 1.155, "LAK": 0.804}, {"member": "Zr", "note": "It takes the site Zn 4c, beside 4 O. It lowers its site's symmetry to the point group 1. Here the host is distorted throughout the cell, which changes its bands too. Another site or form lies close, and the other methods might prefer it. In HSE06, r²SCAN, TASK and LAK a band edge isn't well defined.", "HSE06": 2.086, "r²SCAN": 1.395, "TASK": 2.002, "LAK": 1.523}, {"member": "Mo", "note": "It takes the site Zn 4a, beside 6 O. In HSE06, r²SCAN, TASK and LAK it has a moment. In HSE06, r²SCAN, TASK and LAK its effect on the Fermi level is uncertain. In HSE06, r²SCAN, TASK and LAK a band edge isn't well defined."}, {"member": "In", "note": "It takes the site Zn 4c, beside 4 O. Another site or form lies close, and the other methods might prefer it. In HSE06, r²SCAN, TASK and LAK its effect on the Fermi level is uncertain."}, {"member": "Sb", "note": "It takes the site Zn 4c, beside 4 O. In HSE06, r²SCAN and LAK its carriers are neither clearly free nor clearly bound. In TASK its effect on the Fermi level is uncertain. In HSE06, r²SCAN and LAK a band edge isn't well defined. In TASK it mixes so much with the band that its mass is rough."}, {"member": "Ce", "note": "It takes the site Zn 4c, beside 4 O. In HSE06, r²SCAN, TASK and LAK it has a moment. In LAK it mixes so much with the band that its mass is rough."}, {"member": "Hf", "note": "It takes the site Zn 4a, beside 6 O. It lowers its site's symmetry to the point group 1. Another site or form lies close, and the other methods might prefer it. In HSE06, r²SCAN, TASK and LAK a band edge isn't well defined.", "HSE06": 1.198, "r²SCAN": 0.517, "TASK": 0.957, "LAK": 0.608}, {"member": "Ta", "note": "It takes the site Zn 4a, beside 6 O. It lowers its site's symmetry to the point group 1. In HSE06, r²SCAN, TASK and LAK it has a moment. In r²SCAN, TASK and LAK its carriers are neither clearly free nor clearly bound. In HSE06, r²SCAN, TASK and LAK a band edge isn't well defined.", "HSE06": 0.433, "TASK": 0.15, "LAK": -0.02}, {"member": "W", "note": "It takes the site Zn 4a, beside 6 O. In HSE06, r²SCAN, TASK and LAK it has a moment. In HSE06, r²SCAN, TASK and LAK its effect on the Fermi level is uncertain. In HSE06, r²SCAN, TASK and LAK a band edge isn't well defined."}], "agreement": {"margin": 0.01, "all methods": {"on_each_member's_sign": {"agree": 4, "disagree": 1}, "on_each_pair's_order": {"agree": 10, "disagree": 0}}, "TASK against HSE06": {"on_each_member's_sign": {"agree": 5, "disagree": 0}, "on_each_pair's_order": {"agree": 10, "disagree": 0}, "mean_difference": -0.231, "mean_absolute_difference_as_percent_of_the_mean_size": 17.9, "mean_absolute_difference_in_changes_between_members_as_percent_of_their_mean_size": 15.2}, "LAK against HSE06": {"on_each_member's_sign": {"agree": 4, "disagree": 1}, "on_each_pair's_order": {"agree": 10, "disagree": 0}, "mean_difference": -0.558, "mean_absolute_difference_as_percent_of_the_mean_size": 43.2, "mean_absolute_difference_in_changes_between_members_as_percent_of_their_mean_size": 14.8}, "r²SCAN against HSE06": {"on_each_member's_sign": {"agree": 4, "disagree": 0}, "on_each_pair's_order": {"agree": 6, "disagree": 0}, "mean_difference": -0.699, "mean_absolute_difference_as_percent_of_the_mean_size": 46.4, "mean_absolute_difference_in_changes_between_members_as_percent_of_their_mean_size": 17.8}}}, {"quantity": "the change in the gap between the host's band edges, at the undoped lattice, in eV", "methods_and_checks": ["Plane-wave PAW calculations in VASP 6.6.1 (our patched build) of ordered supercells with the undoped lattice, on r²SCAN's structures (with rVV10 in a layered host), with no spin–orbit coupling. Our own script unfolds their bands onto the host's. None of these functionals has the carriers' dynamical screening, which narrows a real doped crystal's gap, and only the hybrid has part of their exchange. The gap's narrowing by carriers missed our check: for Si in β-Ga₂O₃ and Zn in GaAs, HSE06 gave only about 12% of that inferred from measurements, and the meta-GGAs about 5%. It missed our check on the differences between one host's dopants. The array's shape matters. For 147 dopants in two shapes of cell, scaled to one concentration, r²SCAN's change of gap differed by a median of 0.012 eV (28% of it), and for one in ten by over 0.04 eV, or more than its own size. The edges are the host's own, at 0.56 of the way from Γ to Z and at Γ, and each is the mean of any states that the dopant splits, at one k-point of the cell. Its own states, a split-off one or another valley may lie further into the gap."], "members": [{"member": "Al", "note": "It takes the site Zn 4a, beside 6 O. In HSE06, r²SCAN, TASK and LAK a band edge isn't well defined."}, {"member": "Si", "note": "It takes the site Zn 4c, beside 4 O. It lowers its site's symmetry to the point group 1. Here the host is distorted throughout the cell, which changes its bands too. In HSE06, r²SCAN, TASK and LAK a band edge isn't well defined."}, {"member": "Ti", "note": "It takes the site Zn 4a, beside 6 O. In HSE06, r²SCAN, TASK and LAK it has a moment. In TASK and LAK its own states pin the Fermi level, so its carriers are a rough estimate, which is very sensitive to its bonds and the k-mesh. In HSE06, r²SCAN, TASK and LAK its effect on the Fermi level is uncertain. In HSE06, r²SCAN, TASK and LAK a band edge isn't well defined. In r²SCAN it mixes so much with the band that its mass is rough."}, {"member": "Ga", "note": "It takes the site Zn 4a, beside 6 O. Another site or form lies close, and the other methods might prefer it. In HSE06, r²SCAN, TASK and LAK a band edge isn't well defined."}, {"member": "Ge", "note": "It takes the site Zn 4c, beside 4 O. Another site or form lies close, and the other methods might prefer it. In HSE06, r²SCAN, TASK and LAK a band edge isn't well defined."}, {"member": "Zr", "note": "It takes the site Zn 4c, beside 4 O. It lowers its site's symmetry to the point group 1. Here the host is distorted throughout the cell, which changes its bands too. Another site or form lies close, and the other methods might prefer it. In HSE06, r²SCAN, TASK and LAK a band edge isn't well defined."}, {"member": "Mo", "note": "It takes the site Zn 4a, beside 6 O. In HSE06, r²SCAN, TASK and LAK it has a moment. In HSE06, r²SCAN, TASK and LAK its effect on the Fermi level is uncertain. In HSE06, r²SCAN, TASK and LAK a band edge isn't well defined."}, {"member": "In", "note": "It takes the site Zn 4c, beside 4 O. Another site or form lies close, and the other methods might prefer it. In HSE06, r²SCAN, TASK and LAK its effect on the Fermi level is uncertain.", "HSE06": -0.541, "r²SCAN": -0.287, "TASK": -0.383, "LAK": -0.271}, {"member": "Sb", "note": "It takes the site Zn 4c, beside 4 O. In HSE06, r²SCAN and LAK its carriers are neither clearly free nor clearly bound. In TASK its effect on the Fermi level is uncertain. In HSE06, r²SCAN and LAK a band edge isn't well defined. In TASK it mixes so much with the band that its mass is rough.", "TASK": 0.582}, {"member": "Ce", "note": "It takes the site Zn 4c, beside 4 O. In HSE06, r²SCAN, TASK and LAK it has a moment. In LAK it mixes so much with the band that its mass is rough.", "HSE06": -0.088, "r²SCAN": 0.177, "TASK": 0.096, "LAK": 0.197}, {"member": "Hf", "note": "It takes the site Zn 4a, beside 6 O. It lowers its site's symmetry to the point group 1. Another site or form lies close, and the other methods might prefer it. In HSE06, r²SCAN, TASK and LAK a band edge isn't well defined."}, {"member": "Ta", "note": "It takes the site Zn 4a, beside 6 O. It lowers its site's symmetry to the point group 1. In HSE06, r²SCAN, TASK and LAK it has a moment. In r²SCAN, TASK and LAK its carriers are neither clearly free nor clearly bound. In HSE06, r²SCAN, TASK and LAK a band edge isn't well defined."}, {"member": "W", "note": "It takes the site Zn 4a, beside 6 O. In HSE06, r²SCAN, TASK and LAK it has a moment. In HSE06, r²SCAN, TASK and LAK its effect on the Fermi level is uncertain. In HSE06, r²SCAN, TASK and LAK a band edge isn't well defined."}], "agreement": {"margin": 0.01, "all methods": {"on_each_member's_sign": {"agree": 1, "disagree": 1}, "on_each_pair's_order": {"agree": 1, "disagree": 0}}, "HSE06 against TASK": {"on_each_member's_sign": {"agree": 1, "disagree": 1}, "on_each_pair's_order": {"agree": 1, "disagree": 0}, "mean_difference": -0.171, "mean_absolute_difference_as_percent_of_the_mean_size": 71.4, "mean_absolute_difference_in_changes_between_members_as_percent_of_their_mean_size": 5.4}, "r²SCAN against TASK": {"on_each_member's_sign": {"agree": 2, "disagree": 0}, "on_each_pair's_order": {"agree": 1, "disagree": 0}, "mean_difference": 0.0885, "mean_absolute_difference_as_percent_of_the_mean_size": 37.0, "mean_absolute_difference_in_changes_between_members_as_percent_of_their_mean_size": 3.1}, "LAK against TASK": {"on_each_member's_sign": {"agree": 2, "disagree": 0}, "on_each_pair's_order": {"agree": 1, "disagree": 0}, "mean_difference": 0.106, "mean_absolute_difference_as_percent_of_the_mean_size": 44.5, "mean_absolute_difference_in_changes_between_members_as_percent_of_their_mean_size": 2.3}}}, {"quantity": "the change in the gap once the lattice is free, in eV", "methods_and_checks": ["Plane-wave PAW calculations in VASP 6.6.1 (our patched build) of ordered supercells with the undoped lattice, on r²SCAN's structures (with rVV10 in a layered host), with no spin–orbit coupling. Our own script unfolds their bands onto the host's. None of these functionals has the carriers' dynamical screening, which narrows a real doped crystal's gap, and only the hybrid has part of their exchange. The gap's narrowing by carriers missed our check: for Si in β-Ga₂O₃ and Zn in GaAs, HSE06 gave only about 12% of that inferred from measurements, and the meta-GGAs about 5%. It missed our check on the differences between one host's dopants. The array's shape matters. For 147 dopants in two shapes of cell, scaled to one concentration, r²SCAN's change of gap differed by a median of 0.012 eV (28% of it), and for one in ten by over 0.04 eV, or more than its own size. The edges are the host's own, at 0.56 of the way from Γ to Z and at Γ, and each is the mean of any states that the dopant splits, at one k-point of the cell. Its own states, a split-off one or another valley may lie further into the gap. To that is added the undoped host's change of gap, in r²SCAN, under the strain that would free the doped cell."], "members": [{"member": "Al", "note": "It takes the site Zn 4a, beside 6 O. In HSE06, r²SCAN, TASK and LAK a band edge isn't well defined."}, {"member": "Si", "note": "It takes the site Zn 4c, beside 4 O. It lowers its site's symmetry to the point group 1. Here the host is distorted throughout the cell, which changes its bands too. In HSE06, r²SCAN, TASK and LAK a band edge isn't well defined."}, {"member": "Ti", "note": "It takes the site Zn 4a, beside 6 O. In HSE06, r²SCAN, TASK and LAK it has a moment. In TASK and LAK its own states pin the Fermi level, so its carriers are a rough estimate, which is very sensitive to its bonds and the k-mesh. In HSE06, r²SCAN, TASK and LAK its effect on the Fermi level is uncertain. In HSE06, r²SCAN, TASK and LAK a band edge isn't well defined. In r²SCAN it mixes so much with the band that its mass is rough."}, {"member": "Ga", "note": "It takes the site Zn 4a, beside 6 O. Another site or form lies close, and the other methods might prefer it. In HSE06, r²SCAN, TASK and LAK a band edge isn't well defined."}, {"member": "Ge", "note": "It takes the site Zn 4c, beside 4 O. Another site or form lies close, and the other methods might prefer it. In HSE06, r²SCAN, TASK and LAK a band edge isn't well defined."}, {"member": "Zr", "note": "It takes the site Zn 4c, beside 4 O. It lowers its site's symmetry to the point group 1. Here the host is distorted throughout the cell, which changes its bands too. Another site or form lies close, and the other methods might prefer it. In HSE06, r²SCAN, TASK and LAK a band edge isn't well defined."}, {"member": "Mo", "note": "It takes the site Zn 4a, beside 6 O. In HSE06, r²SCAN, TASK and LAK it has a moment. In HSE06, r²SCAN, TASK and LAK its effect on the Fermi level is uncertain. In HSE06, r²SCAN, TASK and LAK a band edge isn't well defined."}, {"member": "In", "note": "It takes the site Zn 4c, beside 4 O. Another site or form lies close, and the other methods might prefer it. In HSE06, r²SCAN, TASK and LAK its effect on the Fermi level is uncertain.", "HSE06": -0.681, "r²SCAN": -0.428, "TASK": -0.524, "LAK": -0.412}, {"member": "Sb", "note": "It takes the site Zn 4c, beside 4 O. In HSE06, r²SCAN and LAK its carriers are neither clearly free nor clearly bound. In TASK its effect on the Fermi level is uncertain. In HSE06, r²SCAN and LAK a band edge isn't well defined. In TASK it mixes so much with the band that its mass is rough.", "TASK": 0.365}, {"member": "Ce", "note": "It takes the site Zn 4c, beside 4 O. In HSE06, r²SCAN, TASK and LAK it has a moment. In LAK it mixes so much with the band that its mass is rough.", "HSE06": -0.36, "r²SCAN": -0.095, "TASK": -0.175, "LAK": -0.074}, {"member": "Hf", "note": "It takes the site Zn 4a, beside 6 O. It lowers its site's symmetry to the point group 1. Another site or form lies close, and the other methods might prefer it. In HSE06, r²SCAN, TASK and LAK a band edge isn't well defined."}, {"member": "Ta", "note": "It takes the site Zn 4a, beside 6 O. It lowers its site's symmetry to the point group 1. In HSE06, r²SCAN, TASK and LAK it has a moment. In r²SCAN, TASK and LAK its carriers are neither clearly free nor clearly bound. In HSE06, r²SCAN, TASK and LAK a band edge isn't well defined."}, {"member": "W", "note": "It takes the site Zn 4a, beside 6 O. In HSE06, r²SCAN, TASK and LAK it has a moment. In HSE06, r²SCAN, TASK and LAK its effect on the Fermi level is uncertain. In HSE06, r²SCAN, TASK and LAK a band edge isn't well defined."}], "agreement": {"margin": 0.01, "all methods": {"on_each_member's_sign": {"agree": 2, "disagree": 0}, "on_each_pair's_order": {"agree": 1, "disagree": 0}}, "HSE06 against TASK": {"on_each_member's_sign": {"agree": 2, "disagree": 0}, "on_each_pair's_order": {"agree": 1, "disagree": 0}, "mean_difference": -0.171, "mean_absolute_difference_as_percent_of_the_mean_size": 48.9, "mean_absolute_difference_in_changes_between_members_as_percent_of_their_mean_size": 8.0}, "r²SCAN against TASK": {"on_each_member's_sign": {"agree": 2, "disagree": 0}, "on_each_pair's_order": {"agree": 1, "disagree": 0}, "mean_difference": 0.088, "mean_absolute_difference_as_percent_of_the_mean_size": 25.2, "mean_absolute_difference_in_changes_between_members_as_percent_of_their_mean_size": 4.6}, "LAK against TASK": {"on_each_member's_sign": {"agree": 2, "disagree": 0}, "on_each_pair's_order": {"agree": 1, "disagree": 0}, "mean_difference": 0.107, "mean_absolute_difference_as_percent_of_the_mean_size": 30.5, "mean_absolute_difference_in_changes_between_members_as_percent_of_their_mean_size": 3.2}}}, {"quantity": "the Fermi level's depth into the conduction band, in eV", "methods_and_checks": ["Plane-wave PAW calculations in VASP 6.6.1 (our patched build) of ordered supercells with the undoped lattice, on r²SCAN's structures (with rVV10 in a layered host), with no spin–orbit coupling. Our own script unfolds their bands onto the host's. The rise of the absorption edge, or of the Fermi level over the valence edge, missed our check: for 10 donors in oxides and GaN, HSE06's was always above the measured one, by a median of 0.24 eV, or 82%, and the meta-GGAs' by 0.23 to 0.29 eV. It had the right order in 39 of the 41 pairs of one lab's samples that differ by over 0.05 eV. Between two shapes of cell, for 120 donors and acceptors in r²SCAN, the dopant's effect on the Fermi level differed by a median of 0.006 eV (2% of its depth), and for one in ten by over 0.04 eV (9%). Its effect on the mass differed by under 4% of the mass for nine in ten."], "members": [{"member": "Al", "note": "It takes the site Zn 4a, beside 6 O. In HSE06, r²SCAN, TASK and LAK a band edge isn't well defined.", "HSE06": 1.973, "r²SCAN": 1.851, "TASK": 1.742, "LAK": 1.84}, {"member": "Ti", "note": "It takes the site Zn 4a, beside 6 O. In HSE06, r²SCAN, TASK and LAK it has a moment. In TASK and LAK its own states pin the Fermi level, so its carriers are a rough estimate, which is very sensitive to its bonds and the k-mesh. In HSE06, r²SCAN, TASK and LAK its effect on the Fermi level is uncertain. In HSE06, r²SCAN, TASK and LAK a band edge isn't well defined. In r²SCAN it mixes so much with the band that its mass is rough.", "HSE06": 1.899, "r²SCAN": 1.774, "TASK": 1.521, "LAK": 1.761}, {"member": "Ga", "note": "It takes the site Zn 4a, beside 6 O. Another site or form lies close, and the other methods might prefer it. In HSE06, r²SCAN, TASK and LAK a band edge isn't well defined.", "HSE06": 2.045, "r²SCAN": 1.925, "TASK": 1.823, "LAK": 1.909}, {"member": "Mo", "note": "It takes the site Zn 4a, beside 6 O. In HSE06, r²SCAN, TASK and LAK it has a moment. In HSE06, r²SCAN, TASK and LAK its effect on the Fermi level is uncertain. In HSE06, r²SCAN, TASK and LAK a band edge isn't well defined.", "HSE06": 1.902, "r²SCAN": 1.774, "TASK": 1.678, "LAK": 1.765}, {"member": "In", "note": "It takes the site Zn 4c, beside 4 O. Another site or form lies close, and the other methods might prefer it. In HSE06, r²SCAN, TASK and LAK its effect on the Fermi level is uncertain.", "HSE06": 2.019, "r²SCAN": 1.899, "TASK": 1.812, "LAK": 1.87}, {"member": "Sb", "note": "It takes the site Zn 4c, beside 4 O. In HSE06, r²SCAN and LAK its carriers are neither clearly free nor clearly bound. In TASK its effect on the Fermi level is uncertain. In HSE06, r²SCAN and LAK a band edge isn't well defined. In TASK it mixes so much with the band that its mass is rough.", "TASK": 1.117}, {"member": "Ce", "note": "It takes the site Zn 4c, beside 4 O. In HSE06, r²SCAN, TASK and LAK it has a moment. In LAK it mixes so much with the band that its mass is rough.", "HSE06": 1.941, "r²SCAN": 1.783, "TASK": 1.69, "LAK": 1.762}, {"member": "W", "note": "It takes the site Zn 4a, beside 6 O. In HSE06, r²SCAN, TASK and LAK it has a moment. In HSE06, r²SCAN, TASK and LAK its effect on the Fermi level is uncertain. In HSE06, r²SCAN, TASK and LAK a band edge isn't well defined.", "HSE06": 1.909, "r²SCAN": 1.848, "TASK": 1.704, "LAK": 1.774}], "agreement": {"margin": 0.03, "all methods": {"on_each_member's_sign": {"agree": 7, "disagree": 0}, "on_each_pair's_order": {"agree": 12, "disagree": 1, "too_close_to_tell": 8}}, "HSE06 against TASK": {"on_each_member's_sign": {"agree": 7, "disagree": 0}, "on_each_pair's_order": {"agree": 15, "disagree": 0, "too_close_to_tell": 6}, "mean_difference": 0.245, "mean_absolute_difference_as_percent_of_the_mean_size": 14.4, "mean_absolute_difference_in_changes_between_members_as_percent_of_their_mean_size": 50.2}, "r²SCAN against TASK": {"on_each_member's_sign": {"agree": 7, "disagree": 0}, "on_each_pair's_order": {"agree": 14, "disagree": 0, "too_close_to_tell": 7}, "mean_difference": 0.126, "mean_absolute_difference_as_percent_of_the_mean_size": 7.4, "mean_absolute_difference_in_changes_between_members_as_percent_of_their_mean_size": 50.0}, "LAK against TASK": {"on_each_member's_sign": {"agree": 7, "disagree": 0}, "on_each_pair's_order": {"agree": 13, "disagree": 0, "too_close_to_tell": 8}, "mean_difference": 0.102, "mean_absolute_difference_as_percent_of_the_mean_size": 5.9, "mean_absolute_difference_in_changes_between_members_as_percent_of_their_mean_size": 50.3}}}, {"quantity": "the electrons' optical mass, in free electron masses", "methods_and_checks": ["Plane-wave PAW calculations in VASP 6.6.1 (our patched build) of ordered supercells with the undoped lattice, on r²SCAN's structures (with rVV10 in a layered host), with no spin–orbit coupling. Our own script unfolds their bands onto the host's. The masses missed our check against measured plasma energies: for 10 pairs of host and dopant, HSE06's median error was 32%, and the meta-GGAs' 19 to 34%. In HSE06, Mo in In₂O₃ got no mass, and counts as a miss. P in Ge was within 1%, Sn in In₂O₃ about 10% too light, C in GaAs 45% too heavy, and Nb in SrTiO₃ 65% too light. Two labs' masses for Al in ZnO themselves differ by a factor of 1.8. Between two shapes of cell, for 120 donors and acceptors in r²SCAN, the dopant's effect on the Fermi level differed by a median of 0.006 eV (2% of its depth), and for one in ten by over 0.04 eV (9%). Its effect on the mass differed by under 4% of the mass for nine in ten."], "members": [{"member": "Al", "note": "It takes the site Zn 4a, beside 6 O. In HSE06, r²SCAN, TASK and LAK a band edge isn't well defined.", "HSE06": 0.565, "r²SCAN": 0.616, "TASK": 0.644, "LAK": 0.601}, {"member": "Ti", "note": "It takes the site Zn 4a, beside 6 O. In HSE06, r²SCAN, TASK and LAK it has a moment. In TASK and LAK its own states pin the Fermi level, so its carriers are a rough estimate, which is very sensitive to its bonds and the k-mesh. In HSE06, r²SCAN, TASK and LAK its effect on the Fermi level is uncertain. In HSE06, r²SCAN, TASK and LAK a band edge isn't well defined. In r²SCAN it mixes so much with the band that its mass is rough.", "HSE06": 0.592, "r²SCAN": 0.699}, {"member": "Ga", "note": "It takes the site Zn 4a, beside 6 O. Another site or form lies close, and the other methods might prefer it. In HSE06, r²SCAN, TASK and LAK a band edge isn't well defined.", "HSE06": 0.54, "r²SCAN": 0.587, "TASK": 0.61, "LAK": 0.572}, {"member": "Mo", "note": "It takes the site Zn 4a, beside 6 O. In HSE06, r²SCAN, TASK and LAK it has a moment. In HSE06, r²SCAN, TASK and LAK its effect on the Fermi level is uncertain. In HSE06, r²SCAN, TASK and LAK a band edge isn't well defined.", "HSE06": 0.593, "r²SCAN": 0.653, "TASK": 0.693, "LAK": 0.641}, {"member": "In", "note": "It takes the site Zn 4c, beside 4 O. Another site or form lies close, and the other methods might prefer it. In HSE06, r²SCAN, TASK and LAK its effect on the Fermi level is uncertain.", "HSE06": 0.528, "r²SCAN": 0.579, "TASK": 0.589, "LAK": 0.568}, {"member": "Sb", "note": "It takes the site Zn 4c, beside 4 O. In HSE06, r²SCAN and LAK its carriers are neither clearly free nor clearly bound. In TASK its effect on the Fermi level is uncertain. In HSE06, r²SCAN and LAK a band edge isn't well defined. In TASK it mixes so much with the band that its mass is rough.", "TASK": 0.809}, {"member": "Ce", "note": "It takes the site Zn 4c, beside 4 O. In HSE06, r²SCAN, TASK and LAK it has a moment. In LAK it mixes so much with the band that its mass is rough.", "HSE06": 0.531, "r²SCAN": 0.603, "TASK": 0.634, "LAK": 0.6}, {"member": "W", "note": "It takes the site Zn 4a, beside 6 O. In HSE06, r²SCAN, TASK and LAK it has a moment. In HSE06, r²SCAN, TASK and LAK its effect on the Fermi level is uncertain. In HSE06, r²SCAN, TASK and LAK a band edge isn't well defined.", "HSE06": 0.58, "r²SCAN": 0.635, "TASK": 0.662, "LAK": 0.619}], "agreement": {"margin": 0.06, "all methods": {"on_each_member's_sign": {"agree": 7, "disagree": 0}, "on_each_pair's_order": {"agree": 3, "disagree": 0, "too_close_to_tell": 18}}, "r²SCAN against HSE06": {"on_each_member's_sign": {"agree": 7, "disagree": 0}, "on_each_pair's_order": {"agree": 3, "disagree": 0, "too_close_to_tell": 18}, "mean_difference": 0.0633, "mean_absolute_difference_as_percent_of_the_mean_size": 11.3, "mean_absolute_difference_in_changes_between_members_as_percent_of_their_mean_size": null}, "TASK against HSE06": {"on_each_member's_sign": {"agree": 6, "disagree": 0}, "on_each_pair's_order": {"agree": 1, "disagree": 0, "too_close_to_tell": 14}, "mean_difference": 0.0825, "mean_absolute_difference_as_percent_of_the_mean_size": 14.8, "mean_absolute_difference_in_changes_between_members_as_percent_of_their_mean_size": null}, "LAK against HSE06": {"on_each_member's_sign": {"agree": 6, "disagree": 0}, "on_each_pair's_order": {"agree": 1, "disagree": 0, "too_close_to_tell": 14}, "mean_difference": 0.044, "mean_absolute_difference_as_percent_of_the_mean_size": 7.9, "mean_absolute_difference_in_changes_between_members_as_percent_of_their_mean_size": null}}}, {"quantity": "the electrons' optical mass over that of the undoped host's rigid bands with as many, less one, in %", "methods_and_checks": ["Plane-wave PAW calculations in VASP 6.6.1 (our patched build) of ordered supercells with the undoped lattice, on r²SCAN's structures (with rVV10 in a layered host), with no spin–orbit coupling. Our own script unfolds their bands onto the host's. Between two shapes of cell, for 120 donors and acceptors in r²SCAN, the dopant's effect on the Fermi level differed by a median of 0.006 eV (2% of its depth), and for one in ten by over 0.04 eV (9%). Its effect on the mass differed by under 4% of the mass for nine in ten."], "members": [{"member": "Al", "note": "It takes the site Zn 4a, beside 6 O. In HSE06, r²SCAN, TASK and LAK a band edge isn't well defined.", "HSE06": 1.0, "r²SCAN": 6.0, "TASK": 5.0, "LAK": 6.0}, {"member": "Ti", "note": "It takes the site Zn 4a, beside 6 O. In HSE06, r²SCAN, TASK and LAK it has a moment. In TASK and LAK its own states pin the Fermi level, so its carriers are a rough estimate, which is very sensitive to its bonds and the k-mesh. In HSE06, r²SCAN, TASK and LAK its effect on the Fermi level is uncertain. In HSE06, r²SCAN, TASK and LAK a band edge isn't well defined. In r²SCAN it mixes so much with the band that its mass is rough.", "HSE06": 6.0, "r²SCAN": 20.0}, {"member": "Ga", "note": "It takes the site Zn 4a, beside 6 O. Another site or form lies close, and the other methods might prefer it. In HSE06, r²SCAN, TASK and LAK a band edge isn't well defined.", "HSE06": -4.0, "r²SCAN": 1.0, "TASK": 0.0, "LAK": 1.0}, {"member": "Mo", "note": "It takes the site Zn 4a, beside 6 O. In HSE06, r²SCAN, TASK and LAK it has a moment. In HSE06, r²SCAN, TASK and LAK its effect on the Fermi level is uncertain. In HSE06, r²SCAN, TASK and LAK a band edge isn't well defined.", "HSE06": 6.0, "r²SCAN": 12.0, "TASK": 13.0, "LAK": 13.0}, {"member": "In", "note": "It takes the site Zn 4c, beside 4 O. Another site or form lies close, and the other methods might prefer it. In HSE06, r²SCAN, TASK and LAK its effect on the Fermi level is uncertain.", "HSE06": -6.0, "r²SCAN": -1.0, "TASK": -4.0, "LAK": 0.0}, {"member": "Sb", "note": "It takes the site Zn 4c, beside 4 O. In HSE06, r²SCAN and LAK its carriers are neither clearly free nor clearly bound. In TASK its effect on the Fermi level is uncertain. In HSE06, r²SCAN and LAK a band edge isn't well defined. In TASK it mixes so much with the band that its mass is rough.", "TASK": 32.0}, {"member": "Ce", "note": "It takes the site Zn 4c, beside 4 O. In HSE06, r²SCAN, TASK and LAK it has a moment. In LAK it mixes so much with the band that its mass is rough.", "HSE06": -5.0, "r²SCAN": 3.0, "TASK": 4.0, "LAK": 6.0}, {"member": "W", "note": "It takes the site Zn 4a, beside 6 O. In HSE06, r²SCAN, TASK and LAK it has a moment. In HSE06, r²SCAN, TASK and LAK its effect on the Fermi level is uncertain. In HSE06, r²SCAN, TASK and LAK a band edge isn't well defined.", "HSE06": 3.0, "r²SCAN": 9.0, "TASK": 8.0, "LAK": 9.0}], "agreement": {"margin": 8.0, "all methods": {"on_each_member's_sign": {"agree": 0, "disagree": 0, "too_close_to_tell": 7}, "on_each_pair's_order": {"agree": 6, "disagree": 0, "too_close_to_tell": 15}}, "r²SCAN against HSE06": {"on_each_member's_sign": {"agree": 0, "disagree": 0, "too_close_to_tell": 7}, "on_each_pair's_order": {"agree": 7, "disagree": 0, "too_close_to_tell": 14}, "mean_difference": 7.0, "mean_absolute_difference_as_percent_of_the_mean_size": null, "mean_absolute_difference_in_changes_between_members_as_percent_of_their_mean_size": null}, "TASK against HSE06": {"on_each_member's_sign": {"agree": 0, "disagree": 0, "too_close_to_tell": 6}, "on_each_pair's_order": {"agree": 4, "disagree": 0, "too_close_to_tell": 11}, "mean_difference": 5.17, "mean_absolute_difference_as_percent_of_the_mean_size": null, "mean_absolute_difference_in_changes_between_members_as_percent_of_their_mean_size": null}, "LAK against HSE06": {"on_each_member's_sign": {"agree": 0, "disagree": 0, "too_close_to_tell": 6}, "on_each_pair's_order": {"agree": 3, "disagree": 0, "too_close_to_tell": 12}, "mean_difference": 6.67, "mean_absolute_difference_as_percent_of_the_mean_size": null, "mean_absolute_difference_in_changes_between_members_as_percent_of_their_mean_size": null}}}, {"quantity": "the rise of the vertical absorption edge with electrons, at the undoped lattice, in eV", "methods_and_checks": ["Plane-wave PAW calculations in VASP 6.6.1 (our patched build) of ordered supercells with the undoped lattice, on r²SCAN's structures (with rVV10 in a layered host), with no spin–orbit coupling. Our own script unfolds their bands onto the host's. None of these functionals has the carriers' dynamical screening, which narrows a real doped crystal's gap, and only the hybrid has part of their exchange. The rise of the absorption edge, or of the Fermi level over the valence edge, missed our check: for 10 donors in oxides and GaN, HSE06's was always above the measured one, by a median of 0.24 eV, or 82%, and the meta-GGAs' by 0.23 to 0.29 eV. It had the right order in 39 of the 41 pairs of one lab's samples that differ by over 0.05 eV."], "members": [{"member": "Al", "note": "It takes the site Zn 4a, beside 6 O. In HSE06, r²SCAN, TASK and LAK a band edge isn't well defined."}, {"member": "Ti", "note": "It takes the site Zn 4a, beside 6 O. In HSE06, r²SCAN, TASK and LAK it has a moment. In TASK and LAK its own states pin the Fermi level, so its carriers are a rough estimate, which is very sensitive to its bonds and the k-mesh. In HSE06, r²SCAN, TASK and LAK its effect on the Fermi level is uncertain. In HSE06, r²SCAN, TASK and LAK a band edge isn't well defined. In r²SCAN it mixes so much with the band that its mass is rough."}, {"member": "Ga", "note": "It takes the site Zn 4a, beside 6 O. Another site or form lies close, and the other methods might prefer it. In HSE06, r²SCAN, TASK and LAK a band edge isn't well defined."}, {"member": "Mo", "note": "It takes the site Zn 4a, beside 6 O. In HSE06, r²SCAN, TASK and LAK it has a moment. In HSE06, r²SCAN, TASK and LAK its effect on the Fermi level is uncertain. In HSE06, r²SCAN, TASK and LAK a band edge isn't well defined."}, {"member": "In", "note": "It takes the site Zn 4c, beside 4 O. Another site or form lies close, and the other methods might prefer it. In HSE06, r²SCAN, TASK and LAK its effect on the Fermi level is uncertain.", "HSE06": 1.475, "r²SCAN": 1.604, "TASK": 1.419, "LAK": 1.594}, {"member": "Sb", "note": "It takes the site Zn 4c, beside 4 O. In HSE06, r²SCAN and LAK its carriers are neither clearly free nor clearly bound. In TASK its effect on the Fermi level is uncertain. In HSE06, r²SCAN and LAK a band edge isn't well defined. In TASK it mixes so much with the band that its mass is rough.", "TASK": 1.689}, {"member": "Ce", "note": "It takes the site Zn 4c, beside 4 O. In HSE06, r²SCAN, TASK and LAK it has a moment. In LAK it mixes so much with the band that its mass is rough.", "HSE06": 1.848, "r²SCAN": 1.952, "TASK": 1.776, "LAK": 1.954}, {"member": "W", "note": "It takes the site Zn 4a, beside 6 O. In HSE06, r²SCAN, TASK and LAK it has a moment. In HSE06, r²SCAN, TASK and LAK its effect on the Fermi level is uncertain. In HSE06, r²SCAN, TASK and LAK a band edge isn't well defined."}], "agreement": {"margin": 0.03, "all methods": {"on_each_member's_sign": {"agree": 2, "disagree": 0}, "on_each_pair's_order": {"agree": 1, "disagree": 0}}, "HSE06 against TASK": {"on_each_member's_sign": {"agree": 2, "disagree": 0}, "on_each_pair's_order": {"agree": 1, "disagree": 0}, "mean_difference": 0.064, "mean_absolute_difference_as_percent_of_the_mean_size": 4.0, "mean_absolute_difference_in_changes_between_members_as_percent_of_their_mean_size": 4.5}, "r²SCAN against TASK": {"on_each_member's_sign": {"agree": 2, "disagree": 0}, "on_each_pair's_order": {"agree": 1, "disagree": 0}, "mean_difference": 0.18, "mean_absolute_difference_as_percent_of_the_mean_size": 11.3, "mean_absolute_difference_in_changes_between_members_as_percent_of_their_mean_size": 2.5}, "LAK against TASK": {"on_each_member's_sign": {"agree": 2, "disagree": 0}, "on_each_pair's_order": {"agree": 1, "disagree": 0}, "mean_difference": 0.176, "mean_absolute_difference_as_percent_of_the_mean_size": 11.0, "mean_absolute_difference_in_changes_between_members_as_percent_of_their_mean_size": 0.8}}}, {"quantity": "the lattice's mean linear strain over the dopants' density, in Å³", "methods_and_checks": [{"for": ["Al", "Si", "Ti", "Ga", "Ge", "Zr", "Mo", "In", "Sb", "Ce", "Hf", "W"], "about": "r²SCAN in VASP 6.6.1 (our patched build): the stress of an ordered supercell, relaxed at the undoped lattice, over the host's stiffness. Against measured lattices, for 17 dopants in Si, Ge, diamond, GaAs, GaSb and two oxides, the median error in the strain over the dopants' density was 0.25 Å³, or 9%, with every sign right, which passed our check. In those oxides, Nb's in SrTiO₃ was 1% too large, and Sn's in In₂O₃ 37% too small. It has no layered host."}, {"for": ["Ta"], "about": "r²SCAN in VASP 6.6.1 (our patched build): the stress of an ordered supercell, relaxed at the undoped lattice, over the host's stiffness. Against measured lattices, for 17 dopants in Si, Ge, diamond, GaAs, GaSb and two oxides, the median error in the strain over the dopants' density was 0.25 Å³, or 9%, with every sign right, which passed our check. In those oxides, Nb's in SrTiO₃ was 1% too large, and Sn's in In₂O₃ 37% too small. It has no layered host. "}], "members": [{"member": "Al", "note": "It takes the site Zn 4a, beside 6 O. In HSE06, r²SCAN, TASK and LAK a band edge isn't well defined.", "r²SCAN": -0.09}, {"member": "Si", "note": "It takes the site Zn 4c, beside 4 O. It lowers its site's symmetry to the point group 1. Here the host is distorted throughout the cell, which changes its bands too. In HSE06, r²SCAN, TASK and LAK a band edge isn't well defined.", "r²SCAN": 0.95}, {"member": "Ti", "note": "It takes the site Zn 4a, beside 6 O. In HSE06, r²SCAN, TASK and LAK it has a moment. In TASK and LAK its own states pin the Fermi level, so its carriers are a rough estimate, which is very sensitive to its bonds and the k-mesh. In HSE06, r²SCAN, TASK and LAK its effect on the Fermi level is uncertain. In HSE06, r²SCAN, TASK and LAK a band edge isn't well defined. In r²SCAN it mixes so much with the band that its mass is rough.", "r²SCAN": 2.11}, {"member": "Ga", "note": "It takes the site Zn 4a, beside 6 O. Another site or form lies close, and the other methods might prefer it. In HSE06, r²SCAN, TASK and LAK a band edge isn't well defined.", "r²SCAN": 1.13}, {"member": "Ge", "note": "It takes the site Zn 4c, beside 4 O. Another site or form lies close, and the other methods might prefer it. In HSE06, r²SCAN, TASK and LAK a band edge isn't well defined.", "r²SCAN": 2.78}, {"member": "Zr", "note": "It takes the site Zn 4c, beside 4 O. It lowers its site's symmetry to the point group 1. Here the host is distorted throughout the cell, which changes its bands too. Another site or form lies close, and the other methods might prefer it. In HSE06, r²SCAN, TASK and LAK a band edge isn't well defined.", "r²SCAN": 3.88}, {"member": "Mo", "note": "It takes the site Zn 4a, beside 6 O. In HSE06, r²SCAN, TASK and LAK it has a moment. In HSE06, r²SCAN, TASK and LAK its effect on the Fermi level is uncertain. In HSE06, r²SCAN, TASK and LAK a band edge isn't well defined.", "r²SCAN": 3.4}, {"member": "In", "note": "It takes the site Zn 4c, beside 4 O. Another site or form lies close, and the other methods might prefer it. In HSE06, r²SCAN, TASK and LAK its effect on the Fermi level is uncertain.", "r²SCAN": 3.69}, {"member": "Sb", "note": "It takes the site Zn 4c, beside 4 O. In HSE06, r²SCAN and LAK its carriers are neither clearly free nor clearly bound. In TASK its effect on the Fermi level is uncertain. In HSE06, r²SCAN and LAK a band edge isn't well defined. In TASK it mixes so much with the band that its mass is rough.", "r²SCAN": 5.32}, {"member": "Ce", "note": "It takes the site Zn 4c, beside 4 O. In HSE06, r²SCAN, TASK and LAK it has a moment. In LAK it mixes so much with the band that its mass is rough.", "r²SCAN": 6.96}, {"member": "Hf", "note": "It takes the site Zn 4a, beside 6 O. It lowers its site's symmetry to the point group 1. Another site or form lies close, and the other methods might prefer it. In HSE06, r²SCAN, TASK and LAK a band edge isn't well defined.", "r²SCAN": 4.49}, {"member": "Ta", "note": "It takes the site Zn 4a, beside 6 O. It lowers its site's symmetry to the point group 1. In HSE06, r²SCAN, TASK and LAK it has a moment. In r²SCAN, TASK and LAK its carriers are neither clearly free nor clearly bound. In HSE06, r²SCAN, TASK and LAK a band edge isn't well defined.", "r²SCAN": 3.49}, {"member": "W", "note": "It takes the site Zn 4a, beside 6 O. In HSE06, r²SCAN, TASK and LAK it has a moment. In HSE06, r²SCAN, TASK and LAK its effect on the Fermi level is uncertain. In HSE06, r²SCAN, TASK and LAK a band edge isn't well defined.", "r²SCAN": 3.63}]}]}